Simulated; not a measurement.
{"formula": "Ba15SrCa4", "space_group": "P4/mmm", "property": "surface energy and work function", "of": {"face": "(0 0 1)", "terminations": ["BaCa, with 2 Ba at 2.43 Å beneath it as cut", "2 Ba, with BaCa at 2.50 Å, 2 Ba at 5.03 Å and BaSr at 7.68 Å beneath it as cut"]}, "method": {"name": "r²SCAN on a slab", "program": "dft", "known_error": "In our r²SCAN tests on four faces of Fe and Ni, work functions were 0.25 to 1.0 eV too low, and Fe's mean surface energy matched measurement; other magnets' are untested."}, "notes": ["The slab was started in the crystal's magnetic order, and no other was tried at the face.", "The surface stress is rough: in our test on one face of a metal, it went from 0.8 to 1.9 N/m with the mesh and the thickness.", "The cut breaks 14.5 Ba–Ba (4.26 to 4.98 Å) and 8.3 Ba–Ca (4.26 Å) bonds per nm², for the two new faces together.", "The slab's two sides differ, so its energy and stress are their means, and any pair of numbers is in the order of the terminations.", "The slab is bare and stoichiometric. A learned potential (PET-OMat) chose its cut and starting positions, from which r²SCAN relaxed it, with its middle held. A reconstruction may have been missed, and no other thickness was tried."], "caution": "Some of these results are doubtful; see the notes after them.", "structure": {"cell": {"a": 6.942, "c": 25.153}, "sites": [["Ba", "1a", 0, 0, 0], ["Ba", "2e", 0, 0.5, 0.5], ["Ba", "2g", 0, 0, 0.2057], ["Ba", "2g", 0, 0, 0.4037], ["Ba", "4i", 0, 0.5, 0.1051], ["Ba", "4i", 0, 0.5, 0.3052], ["Sr", "1c", 0.5, 0.5, 0], ["Ca", "2h", 0.5, 0.5, 0.2056], ["Ca", "2h", 0.5, 0.5, 0.4033]], "relaxed_in": "r²SCAN", "starting_structure": "a calculated one from the Alexandria database", "slab": {"atoms": 20, "thickness_A": 25.2, "surface_cell": {"a": 6.94, "b": 6.94, "gamma": 90.0}}}, "values": {"mean_surface_energy_J_per_m2": 0.33, "work_function_eV": [2.45, 2.31], "mean_tensile_surface_stress_averaged_over_directions_N_per_m": 0.5, "outer_atoms_move_out_from_slab_middle_A": [{"Ba": 0.4, "Ca": -0.08}, {"Ba": -0.02}]}, "ground_state": {"method": "r²SCAN", "program": "dft", "energy_above_hull_meV_per_atom": 21, "magnetic_order": "ferrimagnetic", "kind_of_order_is_decided_in_this_method": false}, "notes_on_the_results": {"notes": ["Those differ slightly, which adds to the error of any difference between the runs, and can by itself fail a check.", "The atoms of so soft a crystal can stay where the learned potential left them, with forces under the limit, so the outer atoms' moves are unsure.", "Another cut of this face gives 0.33 J/m², as the mean of its two sides.", "Another cut of this face gives 0.4 J/m².", "The remaining notes are on the crystal's structure and ground state.", "The magnetic order is undecided, since the lowest states are too close to rank with confidence. DFT often gives a metal weak moments that the real one lacks, so this one's may not be real."]}, "run_times": {"this_property": ["The learned potential PET-OMat, first guess at the structure, which DFT may not use (20 atoms): 12 s on 4 vCPUs (AMD EPYC).", "The learned potential PET-OMat, screening and relaxations of candidate slabs, 4 runs: from 36 s (at most 96 atoms, 1 face) to 3.4 min (at most 96 atoms, 14 faces) on 16 vCPUs (AMD EPYC), summing to 6.4 min.", "r²SCAN relaxation in a fixed cell (60 atoms, 8 k-points, spin-polarised, cell with vacuum, 10 steps): 54 min on 32 vCPUs (Intel Xeon).", "r²SCAN relaxation in a fixed cell, 4 runs (spin-polarised, cell with vacuum): from 7.1 min (20 atoms, 36 k-points, 6 steps) to 19 min (40 atoms, 12 k-points, 4 steps) on 16 vCPUs (Intel Xeon), summing to 54 min.", "r²SCAN single point, 8 runs (spin-polarised): from 5.6 min (40 atoms, 108 k-points) to 29 min (60 atoms, 12 k-points, cell with vacuum) on 16 vCPUs (Intel Xeon), summing to 1.7 h.", "r²SCAN single point, with its SCF unconverged (20 atoms, 228 k-points, spin-polarised): 1.7 h on 16 vCPUs (Intel Xeon).", "r²SCAN single point, out of memory (20 atoms, 228 k-points, spin-polarised): 1 s on 32 vCPUs (AMD EPYC).", "r²SCAN single point (20 atoms, 228 k-points, spin-polarised): 2.8 h on 16 vCPUs (Intel Xeon).", "r²SCAN single point (20 atoms, 228 k-points, spin-polarised): 46 min on 32 vCPUs (Intel Xeon).", "Together these used 168 vCPU-hours.", "These runs were for 5 cuts of its faces together."]}}